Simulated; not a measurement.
{"formula": "Li2Te2O5", "space_group": "P2_1/c", "property": "spin–orbit splittings at the band edges", "method": {"name": "r²SCAN with spin–orbit coupling", "program": "dft", "known_error": "In our tests on 11 semiconductors with no atom heavier than tellurium, r²SCAN's split-off energies were typically 5% under the measured ones (in Carrier and Wei, arXiv:cond-mat/0403409), while its gaps are usually too narrow, and its spin splittings have had only one test against measurement (Sakano et al., arXiv:1205.3005)."}, "notes": ["The bands, and so the gap, were made self-consistent with spin–orbit coupling, with no atom moved.", "The crystal has an inversion, which with time reversal keeps every level twofold, so no band's spins are split.", "Coordinates of k are in the reciprocal axes of the conventional cell.", "The remaining notes are on the crystal's structure and ground state.", "The gap in r²SCAN+rVV10 is typically 20 to 30% too narrow, by our tests."], "structure": {"cell": {"a": 10.273, "b": 4.66, "c": 12.115, "beta": 123.03}, "sites": [["Li", "4e", 0.075, 0.2129, 0.4883], ["Li", "4e", 0.0767, 0.6952, 0.8266], ["Te", "4e", 0.3065, 0.1873, 0.8773], ["Te", "4e", 0.3065, 0.6901, 0.6526], ["O", "4e", 0.1105, 0.2261, 0.3427], ["O", "4e", 0.1125, 0.7156, 0.0069], ["O", "4e", 0.2402, 0.6745, 0.2912], ["O", "4e", 0.244, 0.1769, 0.1726], ["O", "4e", 0.3832, 0.5085, 0.5475]], "relaxed_in": "r²SCAN+rVV10", "starting_structure": "a measured one from the Crystallography Open Database"}, "values": {"r²SCAN_gap_without_the_coupling_eV": 3.6, "r²SCAN_gap_with_the_coupling_eV": 3.57, "valence_top_at": "Γ", "conduction_bottom_at": "Γ", "valence_spin_splitting_meV": 0, "valence_spin_splitting_coefficient_α_eV_Å": 0, "conduction_spin_splitting_meV": 0, "conduction_spin_splitting_coefficient_α_eV_Å": 0}, "ground_state": {"method": "r²SCAN+rVV10", "program": "dft", "energy_above_hull_meV_per_atom": 0, "magnetic_order": "none"}, "notes_on_the_results": {"notes": ["Without the coupling, the valence edge at the zone-boundary point k = (0.5, 0, 0) has three levels within 122 meV. With it, the second pair of levels there lies 96 meV lower than the first, and the third 119 meV lower. The closest fit to one threefold level has a split-off energy of under 1 meV. That doesn't count as a value, since unrelated levels can fit so small an energy by chance.", "Without the coupling, the conduction edge isn't a threefold level that lies clear of the other bands, so it gets no split-off energy."]}, "run_times": {"this_property": ["r²SCAN single point (36 atoms, 24 k-points): 21 s on 4 vCPUs (AMD EPYC).", "r²SCAN single point (36 atoms, 72 k-points): 13 s on 16 vCPUs (AMD EPYC).", "r²SCAN single point with band energies, 2 runs (36 atoms, 24 k-points): 11 s (bands at 11 k-points) and 19 s (bands at 58 k-points) on 16 vCPUs (AMD EPYC).", "r²SCAN+SOC single point with band energies (36 atoms, 24 k-points, with a search for the band edges over many further k-points): 30 s on 16 vCPUs (AMD EPYC).", "Together these used 21 vCPU-minutes."]}}